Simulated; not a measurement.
{"formula": "Y2Zn17", "space_group": "R-3m", "property": "relaxed structure and formation energy", "method": {"name": "r²SCAN", "program": "dft", "known_error": "On alloys and other crystals with few anions or none in our tests, it missed measured formation enthalpies by 0.05 eV per atom and volumes by 1.5% on average. Its competing phases and elements may have used one too. Put on one zero, their energies agreed within 0.13 meV per atom in nine of ten, but about one magnetic run in fifty ended in another state."}, "notes": ["A learned potential took the relaxation's first steps, and DFT finished it. No distortion of lower symmetry was looked for, except any that an order of spins or orbitals brings, so the crystal may be unstable against one.", "The hull is built from a list of measured and predicted phases of these elements, in the same method. Most of those were relaxed by a learned potential and then loosely by DFT, which in a few left the potential's cell as it was.", "In our tests the cohesive energies of 22 transition metals missed by 0.4 eV per atom on average, and a compound carries its elements' errors in proportion.", "The states at the Fermi level are averaged over about 0.1 eV.", "A label such as Zn1 counts that element's sites, in the structure's order.", "The formation energy is relative to hcp Y (ferromagnetic in r²SCAN, unlike the real metal; the moments lower it by about 40 meV per atom) and hcp Zn."], "structure": {"cell": {"a": 8.854, "c": 12.968}, "sites": [["Y", "6c", 0, 0, 0.3355], ["Zn", "6c", 0, 0, 0.0992], ["Zn", "9d", 0.5, 0, 0.5], ["Zn", "18f", 0.2955, 0, 0], ["Zn", "18h", 0.1626, 0.8374, 0.4866]], "relaxed_in": "r²SCAN", "before_relaxation": {"source": "a measured one from the Crystallography Open Database", "space_group": "R-3m", "cell": {"a": 8.972, "c": 13.141}, "sites": [["Y", "6c", 0, 0, 0.335], ["Zn", "6c", 0, 0, 0.1], ["Zn", "9d", 0.5, 0, 0.5], ["Zn", "18f", 0.2972, 0, 0], ["Zn", "18h", 0.1619, 0.8381, 0.4861]]}}, "values": {"formation_energy_eV_per_atom": -0.283, "energy_above_hull_meV_per_atom": 0, "cohesive_energy_eV_per_atom": 2.03, "band_gap_eV": 0.0, "states_at_fermi_level_per_eV_per_atom": 0.21, "unenhanced_sommerfeld_coefficient_mJ_per_K2_per_mol_of_atoms": 0.49, "density_g_per_cm3": 7.3, "volume_Å3_per_atom": 15.45, "magnetic_order": "none", "dimensions_of_bonding": 3, "is_polar": false, "nearest_neighbours_Å": {"Zn–Zn": 2.52, "Y–Zn": 3.06}, "neighbours": {"Y": "19 Zn at 3.06 to 3.40 Å", "Zn1": "13 Zn at 2.57 to 2.92 Å and 1 Y at 3.06 Å", "Zn2": "10 Zn (4 at 2.54, 4 at 2.59 and 2 at 2.70 Å) and 2 Y at 3.37 Å [icosahedron]", "Zn3": "10 Zn at 2.54 to 2.92 Å and 2 Y at 3.13 Å [distorted icosahedron]", "Zn4": "9 Zn at 2.52 to 2.82 Å and 3 Y (1 at 3.17, 1 at 3.30 and 1 at 3.40 Å) [distorted icosahedron]"}, "lowest_mixture_of_other_formulas": [{"formula": "Y3Zn22", "space_group": "I4_1/amd", "share_of_atoms": 0.598, "formation_energy_eV_per_atom": -0.3, "structure_is_by_analogy": true}, {"formula": "YZn11", "space_group": "I4_1/amd", "share_of_atoms": 0.402, "formation_energy_eV_per_atom": -0.232, "structure_is_by_analogy": true}], "energy_above_that_mixture_meV_per_atom": -11}, "measured": ["Measured at an unlisted temperature: a = 8.972 Å and c = 13.141 Å (Journal of the Less-Common Metals 127, 189, 1987; COD 1522899). The relaxed volume is 3.9% smaller. In the measured cell, the relaxed fractional coordinates put every atom within 0.02 Å of its measured place.", "The measured enthalpy of formation is −0.291 eV per atom, extrapolated from higher temperatures, at 298 K, from the vapour pressure of zinc, taken here to be of the form with space group R-3m (Chiotti et al., 1963).", "A measured enthalpy of formation is usually for about 298 K, and from the elements in their standard states. It includes zero-point motion and the heat that the compound and its elements take up from 0 K, which a calculated formation energy leaves out.", "Measured: formation enthalpy -533 kJ/mol (298 K, Zn vapour pressure).", "Measured: volume 16.07 Å³/atom (diffraction)."], "notes_on_the_results": {"notes": ["Another structure of this formula, one from the Materials Project in space group P6_3/mmc, lies 2 meV per atom above the crystal, which counts as a tie, and has nearly the same volume.", "The relaxed crystal is itself among the listed phases, one from the Materials Project, and the Materials Project or the COD lists a sample in its space group.", "No lower state came from starting with parallel or opposed spins.", "Its electrons could fill whole bands, but these overlap the next by at least 0.83 eV."]}, "run_times": {"relaxation_and_ground_state": ["r²SCAN single point, 3 runs (19 atoms): from 8 s (112 k-points, light settings) to 10 s (32 k-points, spin-polarised) on 4 vCPUs (AMD EPYC), summing to 27 s.", "r²SCAN single point, 9 runs: from 7 s (19 atoms, 112 k-points, spin-polarised, light settings) to 21 s (38 atoms, 56 k-points, spin-polarised, light settings) on 16 vCPUs (AMD EPYC), summing to 2.0 min.", "r²SCAN relaxation, 2 runs (19 atoms, 4 steps): 10 s (175 k-points) and 19 s (400 k-points) on 16 vCPUs (AMD EPYC).", "r²SCAN single point with band energies (19 atoms, 175 k-points, bands at 98 k-points): 22 s on 16 vCPUs (AMD EPYC).", "Together these used 48 vCPU-minutes."]}}